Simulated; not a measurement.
{"formula": "CdBeSe2", "space_group": "I-42d", "property": "elastic stiffness", "method": {"name": "r²SCAN, from the stresses under strains of about 1% with the atoms relaxed, at 0 K", "program": "dft", "known_error": "In our tests of r²SCAN on semiconductors and insulators without moments, the bulk modulus was typically 6% from the measured one (167 crystals), and the shear modulus 4%, mostly too high (57)."}, "notes": ["The constants are the independent ones, in Voigt's notation, with x along a and y in the plane of a and b.", "The first three moduli are a polycrystal's, as Hill's means of Reuss's and Voigt's bounds, and they give the sound speeds and the Debye temperature. The hydrostatic bulk modulus is a single crystal's, in the limit of zero pressure. The minimum conductivity is Cahill's estimate of what vibrations alone would carry in the same solid fully disordered, at high temperature, and isn't the crystal's.", "An elastically stable crystal can still have unstable vibrations.", "The remaining notes are on the crystal's structure and ground state.", "The gap in r²SCAN is typically 20 to 30% too narrow, by our tests."], "structure": {"cell": {"a": 5.731, "c": 10.8}, "sites": [["Cd", "4a", 0, 0, 0], ["Be", "4b", 0, 0, 0.5], ["Se", "8d", 0.3088, 0.25, 0.125]], "relaxed_in": "r²SCAN", "starting_structure": "a calculated one from the Alexandria database"}, "values": {"bulk_modulus_GPa": 63.9, "shear_modulus_GPa": 29.8, "young_modulus_GPa": 77.3, "poisson_ratio": 0.3, "elastically_stable": true, "elastic_constants_GPa": {"C11": 96.8, "C12": 51.7, "C13": 50.6, "C33": 78.8, "C44": 39.5, "C66": 39.3}, "density_g_per_cm3": 5.23, "hydrostatic_bulk_modulus_GPa": 63.5, "bulk_modulus_bounds_GPa": [63.5, 64.2], "shear_modulus_bounds_GPa": [27.9, 31.6], "universal_anisotropy_index": 0.68, "bulk_over_shear_modulus": 2.15, "young_moduli_along_x_y_z_GPa": [58.6, 58.6, 44.3], "linear_compressibilities_along_x_y_z_per_TPa": [4.29, 4.29, 7.19], "longitudinal_sound_speed_km_per_s": 4.45, "transverse_sound_speed_km_per_s": 2.39, "mean_sound_speed_km_per_s": 2.66, "debye_temperature_K": 282, "minimum_lattice_thermal_conductivity_W_per_m_K": 0.65}, "ground_state": {"method": "r²SCAN", "program": "dft", "energy_above_hull_meV_per_atom": 29, "magnetic_order": "none"}, "run_times": {"this_property": ["r²SCAN relaxation in a fixed cell for the elastic constants, 2 runs (8 atoms, 5×5×5 k-mesh, 4 steps): 15 to 16 s each on 16 vCPUs (AMD EPYC).", "r²SCAN relaxation in a fixed cell for the elastic constants, 3 runs (8 atoms, 5×5×5 k-mesh): from 11 s (1 step) to 30 s (4 steps) on 4 vCPUs (AMD EPYC), summing to 67 s.", "Together these used 13 vCPU-minutes."]}}